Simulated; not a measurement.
{"formula": "ThOSe", "space_group": "P4/nmm", "property": "self-trapping of a carrier as a small polaron", "of": {"carrier": "hole"}, "method": {"name": "r²SCAN supercell at one k-point, searched from several distortions in PBEsol, with the carrier's self-interaction avoided by taking its energy from an orbital of the distorted, neutral cell and its forces from a run with a twentieth of it, and corrected for the cell's size", "program": "VASP 6.6.1, with our DFT code for the permittivities, and pydefect 0.10.1 for the correction", "known_error": "In 34 cases in oxides and halides, of which only three were free holes, it agreed with measurement on whether a carrier traps itself."}, "notes": ["A starting distortion around a single atom was calculated for Se and O, and for no other element.", "The values leave out spin–orbit coupling.", "The remaining notes are on the crystal's structure and ground state.", "The gap in r²SCAN is typically 20 to 30% too narrow, by our tests.", "With spin–orbit coupling a gap in r²SCAN is usually too narrow, so it needn't be nearer the real one than the gap without."], "values": {"trapping_energy_eV": 0.0}, "structure": {"origin_choice": 2, "cell": {"a": 4.038, "c": 7.071}, "sites": [["Th", "2c", 0.25, 0.25, 0.1876], ["O", "2a", 0.75, 0.25, 0], ["Se", "2c", 0.25, 0.25, 0.6384]], "relaxed_in": "r²SCAN", "starting_structure": "a measured one from the Crystallography Open Database"}, "ground_state": {"method": "r²SCAN", "program": "our DFT code", "energy_above_hull_meV_per_atom": 0, "magnetic_order": "none"}, "notes_on_the_results": {"notes": ["The supercell has 48 atoms, and its images lie 10.7 Å apart. In that cell, at one mean-value k-point, away from Γ, VASP relaxed four starting distortions with PBEsol, in which none bound the hole, and then the likeliest of them with r²SCAN. In r²SCAN, at that k-point, the undistorted cell's highest filled orbital is 71% on Se, 15% on Th and 15% on O, counting only what lies within spheres about the atoms.", "No self-trapped hole was found. Held on a pair of Se that were 3.46 Å apart, it costs 0.30 eV more than a free hole at the valence-band top, and is on the verge of spreading out. So the trapping energy is given as 0. A large polaron, wider than the cell, isn't ruled out."]}, "run_times": {"this_property": ["Our DFT code, r²SCAN single point (6 atoms, 72 k-points): 6 s on 4 vCPUs (AMD EPYC).", "Our DFT code, r²SCAN DFPT Γ-point phonons, permittivity and Born charges with their ground state (6 atoms, 192 k-points, further k-points of its own for the field's response): 34 s on 16 vCPUs (AMD EPYC).", "pydefect, finite-size charge corrections, 2 runs: 2 to 3 s each on 4 vCPUs (AMD EPYC)."]}}